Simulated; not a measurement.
{"formula": "BaAg2SnTe3S", "space_group": "P1", "property": "band gap under pressure", "method": {"name": "r²SCAN+rVV10, from cells of slightly less and more volume with the shape and atoms relaxed, at 0 K", "program": "dft", "known_error": "In our tests of r²SCAN on nine mostly stiff crystals without moments, the gap's dE/d ln V was on average 1.0 eV from the measured one and its dE/dP 7 meV per GPa, though a soft crystal's error per GPa can be many times that."}, "notes": ["The slopes leave out spin–orbit coupling, which can change them.", "The remaining notes are on the crystal's structure and ground state.", "r²SCAN+rVV10 puts Cu's and Ag's filled d levels too high, so such a compound's gap is typically 0.6 to 1.1 eV too narrow, and can close."], "caution": "The crystal's structure or ground state is in some doubt; see the notes after the results.", "structure": {"cell": {"a": 6.912, "b": 6.779, "c": 6.979, "alpha": 109.98, "beta": 116.33, "gamma": 101.41}, "sites": [["Ag", "1a", 0, 0, 0], ["Ag", "1a", 0.3973, 0.4236, 0.1757], ["Ba", "1a", 0.1576, 0.7306, 0.502], ["Sn", "1a", 0.7132, 0.1859, 0.5116], ["Te", "1a", 0.0961, 0.5794, 0.9205], ["Te", "1a", 0.3243, 0.2535, 0.4969], ["Te", "1a", 0.6582, 0.1785, 0.0923], ["S", "1a", 0.7365, 0.8468, 0.5468]], "relaxed_in": "r²SCAN+rVV10", "starting_structure": "a calculated one from the Open Quantum Materials Database"}, "values": {"gap_slope_with_pressure_meV_per_GPa": -77.2, "gap_slope_with_log_volume_eV": 2.31, "least_direct_gap_slope_with_log_volume_eV": 2.31, "hydrostatic_bulk_modulus_GPa": 29.9}, "ground_state": {"method": "r²SCAN+rVV10", "program": "dft", "energy_above_hull_meV_per_atom": 55, "band_gap_eV": 0.33, "band_gap_with_spin_orbit_eV": 0.35, "magnetic_order": "none"}, "notes_on_the_results": {"notes": ["With 1% less and more volume (steps of 0.01 in ln V), and the shape and atoms relaxed, the pressure changes by +0.31 and −0.29 GPa, which is a bulk modulus of 29.9 GPa. Each 1% of volume changes a by 0.47%, b by 0.24% and c by 0.38%, and the angles too.", "The r²SCAN+rVV10 gap changes by −23 meV when squeezed and by +24 meV when stretched, so dE/d ln V is 2.31 eV and dE/dP is −77.2 meV per GPa.", "The gap stays direct, so the least direct gap has nearly the same slope.", "The remaining notes are on the crystal's structure and ground state.", "The crystal's relaxation moved far from the starting structure."]}, "run_times": {"this_property": ["r²SCAN+rVV10 relaxation in a fixed cell, 11 runs (8 atoms, 180 k-points): from 15 s (1 step) to 49 s (6 steps) on 16 vCPUs (AMD EPYC), summing to 6.5 min.", "r²SCAN+rVV10 single point with band energies, 3 runs (8 atoms, 120 k-points): from 11 s to 14 s (both of those: bands at 76 k-points) on 16 vCPUs (AMD EPYC), summing to 38 s.", "Together these used 1.9 vCPU-hours."]}}